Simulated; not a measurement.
{"series": "Hf0.5Zr0.5O2 with 2 X on cation sites, in a cell of 32 formula units, as a (111) film at -1% strain", "what_changes": "the element X", "about": "These values are gathered from the members' own records, and the series may have further members that aren't given here. A pair of members is compared in the methods that have both. The methods disagree on it if two put it in opposite orders, each by more than any stated margin, and it's otherwise too close to tell if one is within that margin. Signs are counted likewise. A percentage is null where the mean size is within the margin. Agreement between methods doesn't show that they're right.", "quantities": [{"quantity": "the monoclinic (P2₁/c) phase's energy over that of the polar phase in the film's named orientation, in meV per formula unit"}, {"quantity": "the tetragonal (P4₂/nmc) phase's energy over that of the polar phase in the film's named orientation, in meV per formula unit"}, {"quantity": "the best-oriented polar phase's energy over that of the polar phase in the film's named orientation, in meV per formula unit"}, {"quantity": "the polar phase's gap, in eV", "methods_and_checks": ["DFT, from structures that the learned potential PET-MAD proposed. Each semilocal functional has its own relaxations, and any other method is a single point on those of r²SCAN+rVV10. A film is a bulk cell, strained from its own composition's stress-free polar phase. The gap counts a defect's level. The nearest checks against measurements follow. The HSE06 gap, against a film of Hf0.5Zr0.5O2: 6% too high on 1 value (mark 10%). This met our marks."], "agreement": {"margin": 0.03, "all methods": {"on_each_pair's_order": {"agree": 6, "disagree": 0}}}}, {"quantity": "the barrier to uniform reversal by the tetragonal structure, in meV per formula unit"}, {"quantity": "the barrier to uniform reversal across the cation planes, in meV per formula unit"}, {"quantity": "the barrier on the lowest free path found, in meV per formula unit"}, {"quantity": "the polarisation that reverses by the tetragonal structure, in μC/cm²", "methods_and_checks": ["DFT, from structures that the learned potential PET-MAD proposed. Each semilocal functional has its own relaxations, and any other method is a single point on those of r²SCAN+rVV10. A film is a bulk cell, strained from its own composition's stress-free polar phase. The nearest checks against measurements follow, for r²SCAN+rVV10. The polarisation by the tetragonal route, against spontaneous ones inferred from Y-doped HfO2 films: 12% off on 3 values (mark 20%). This met our marks. That polarisation, against √3 times the remanent one of (111) HfO2 films with Ce, Y or Zr: 2.1 times as large on 5 values (mark 20%); the changes are 46% off; 2 of 2 go the right way. This missed our marks. A remanent value counts only the part of a film that is polar and switches."], "agreement": {"margin": 0.3, "all methods": {"on_each_pair's_order": {"agree": 6, "disagree": 0}}}}, {"quantity": "the polarisation that reverses across the cation planes, in μC/cm²", "methods_and_checks": ["DFT, from structures that the learned potential PET-MAD proposed. Each semilocal functional has its own relaxations, and any other method is a single point on those of r²SCAN+rVV10. A film is a bulk cell, strained from its own composition's stress-free polar phase. The nearest checks against measurements follow, for r²SCAN+rVV10. The polarisation by the tetragonal route, against spontaneous ones inferred from Y-doped HfO2 films: 12% off on 3 values (mark 20%). This met our marks. That polarisation, against √3 times the remanent one of (111) HfO2 films with Ce, Y or Zr: 2.1 times as large on 5 values (mark 20%); the changes are 46% off; 2 of 2 go the right way. This missed our marks. A remanent value counts only the part of a film that is polar and switches."], "agreement": {"margin": 0.3, "all methods": {"on_each_pair's_order": {"agree": 5, "disagree": 0, "too_close_to_tell": 1}}}}]}